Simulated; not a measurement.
{"formula": "Mg3Ni9C2P", "space_group": "P-3m1", "property": "plasma frequency and Fermi velocity", "method": {"name": "r²SCAN", "program": "The DFT code and BoltzTraP2 26.3.1", "known_error": "In our tests on 28 metals, its plasma frequencies missed the measured ones by 13% in the median and were mostly too high, most of all in the magnets Fe and FeSn, at 1.7 and 2.6 times the measured."}, "notes": ["BoltzTraP2 interpolated the bands from 2682 irreducible k-points. The sums over the Fermi surface are at 300 K, without spin–orbit coupling. The plasma frequency is Drude's, unscreened. All electrons are taken to have one mean free path λ, which isn't calculated. Correlations that make electrons heavier are left out."], "structure": {"cell": {"a": 5.187, "c": 7.602}, "sites": [["Mg", "1a", 0, 0, 0], ["Mg", "2d", "1/3", "2/3", 0.3881], ["Ni", "3e", 0.5, 0, 0], ["Ni", "6i", 0.1627, 0.8373, 0.7166], ["C", "2d", "1/3", "2/3", 0.8507], ["P", "1b", 0, 0, 0.5]], "relaxed_in": "r²SCAN", "starting_structure": "a calculated one from the Alexandria database"}, "values": {"plasma_frequency_eV": 2.86, "rms_fermi_velocity_1e5_m_per_s": 2.95, "resistivity_times_mean_free_path_1e-16_ohm_m2": 19.3, "lowest_plasma_frequency_eV": 2.49, "highest_plasma_frequency_eV": 3.02, "resistivity_times_mean_free_path_along_best_axis_1e-16_ohm_m2": 16.6, "resistivity_times_mean_free_path_along_worst_axis_1e-16_ohm_m2": 28.5}, "ground_state": {"method": "r²SCAN", "program": "dft", "energy_above_hull_meV_per_atom": 68, "magnetic_order": "none"}, "notes_on_the_results": {"notes": ["The plasma frequency is 3.02 eV in the ab plane and 2.49 along c, with a root mean square of 2.86. On their own k-mesh, these sums have 0.43 states per eV and atom at the Fermi level.", "The resistivity times λ is 16.6 × 10⁻¹⁶ Ω m² in the ab plane and 28.5 along c, with a harmonic mean of 19.3."]}, "run_times": {"this_property": ["r²SCAN single point with band energies, 12 runs (15 atoms, 288 k-points): from 10 s (bands at 54 k-points) to 58 s (bands at 894 k-points) on 16 vCPUs (Intel Xeon), summing to 6.9 min.", "BoltzTraP2, band interpolation and Boltzmann transport, 5 runs (15 atoms, 6 bands): from 3 s (54 irreducible k-points) to 41 s (2,682 irreducible k-points) on 4 vCPUs (Intel Xeon), summing to 57 s.", "Together these used 1.9 vCPU-hours."]}}